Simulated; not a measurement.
{"formula": "Os3H2C8O8S2", "space_group": "C2/c", "property": "Bader charges", "method": {"name": "r²SCAN+rVV10, with Bader's analysis of the density", "program": "our DFT code", "known_error": "In our tests on over 100 crystals, our DFT code's and VASP's mean charges of an element differed by 0.01 e in the median, and by about 0.3 e at most, in perchlorates, where our DFT code's match a calculation with all the electrons."}, "notes": ["Sites are numbered by element in the order of the structure's list, and are given only where an element's atoms differ by 0.05 e or more.", "A Bader charge is not an oxidation state: in a salt it's usually smaller, and in an alloy it also counts how the atoms share the space.", "Our own script averages the atoms' charges, and gives any maximum of the density on a bond between two like atoms of a non-metal or metalloid to those atoms.", "The values leave out spin–orbit coupling.", "The remaining notes are on the crystal's structure and ground state.", "In a crystal of molecules, the gap in r²SCAN+rVV10 was typically 35 to 45% narrower than by G₀W₀ in our tests.", "With spin–orbit coupling a gap in r²SCAN+rVV10 is usually too narrow, so it needn't be nearer the real one than the gap without."], "caution": "The crystal's structure or ground state is in some doubt; see the notes after the results.", "structure": {"cell": {"a": 11.9, "b": 11.993, "c": 10.962, "beta": 116.51}, "sites": [["Os", "4e", 0, 0.1558, 0.25], ["Os", "8f", 0.125, 0.3316, 0.1915], ["H", "8f", 0.1163, 0.1665, 0.1936], ["C", "8f", 0.0927, 0.0489, 0.3813], ["C", "8f", 0.1263, 0.3157, 0.0184], ["C", "8f", 0.1293, 0.4878, 0.186], ["C", "8f", 0.1953, 0.1719, 0.7142], ["O", "8f", 0.0885, 0.165, 0.6582], ["O", "8f", 0.1286, 0.3076, 0.9158], ["O", "8f", 0.1297, 0.4169, 0.6835], ["O", "8f", 0.1519, 0.0164, 0.962], ["S", "8f", 0.1019, 0.3138, 0.3997]], "relaxed_in": "r²SCAN+rVV10", "starting_structure": "a measured one from the Crystallography Open Database"}, "values": {"mean_charges_e": {"Os": 1.03, "H": -0.24, "C": 1.01, "O": -1.18, "S": -0.62}, "charges_of_unlike_sites_e": {"Os1": 0.88, "Os2": 1.1, "C1": 0.95, "C2": 1.03, "C3": 1.02, "C4": 1.04}, "mean_basin_volumes_Å3": {"Os": 15.7, "H": 8.1, "C": 10.2, "O": 19.2, "S": 25.3}}, "ground_state": {"method": "r²SCAN+rVV10", "program": "our DFT code", "energy_above_hull_meV_per_atom": 188, "magnetic_order": "none"}, "notes_on_the_results": {"notes": ["The remaining notes are on the crystal's structure and ground state.", "Its volume ends 7% smaller than in the measured structure from which it began. The calculation leaves out thermal and zero-point expansion.", "The ground state's band edges weren't searched for again with spin–orbit coupling, so its gap with that may be too wide."]}, "run_times": {"this_property": ["Our DFT code, r²SCAN+rVV10 single point with Bader charges (46 atoms, 64 k-points): 42 s on 16 vCPUs (Intel Xeon)."]}}